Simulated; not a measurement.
{"formula": "CsB3H8", "space_group": "Cmcm", "property": "spin–orbit splittings at the band edges", "method": {"name": "r²SCAN with spin–orbit coupling", "program": "dft", "known_error": "In our tests on 11 semiconductors with no atom heavier than tellurium, r²SCAN's split-off energies were typically 5% under the measured ones (in Carrier and Wei, arXiv:cond-mat/0403409), while its gaps are usually too narrow, and its spin splittings have had only one test against measurement (Sakano et al., arXiv:1205.3005)."}, "notes": ["The bands, and so the gap, were made self-consistent with spin–orbit coupling, with no atom moved.", "The crystal has an inversion, which with time reversal keeps every level twofold, so no band's spins are split.", "Coordinates of k are in the reciprocal axes of the conventional cell.", "The remaining notes are on the crystal's structure and ground state.", "The crystal's relaxation began in space group Ama2 with 24 atoms in the primitive cell, and ended within 0.03 Å of the higher symmetry of space group Cmcm.", "The gap in r²SCAN is typically 20 to 30% too narrow, by our tests."], "structure": {"cell": {"a": 7.37, "b": 8.6, "c": 8.83}, "sites": [["Cs", "4c", 0, 0.1777, 0.25], ["B", "4c", 0, 0.6008, 0.25], ["B", "8f", 0, 0.2217, 0.6479], ["H", "8f", 0, 0.3552, 0.5888], ["H", "8g", 0.1366, 0.5244, 0.25], ["H", "16h", 0.1385, 0.1639, 0.6013]], "relaxed_in": "r²SCAN", "starting_structure": "a measured one from the Crystallography Open Database"}, "values": {"r²SCAN_gap_without_the_coupling_eV": 6.38, "r²SCAN_gap_with_the_coupling_eV": 6.38, "valence_top_at": "near k = (0.5, 0.5, 0.46)", "conduction_bottom_at": "zone-boundary point k = (0, 1, 0)", "valence_spin_splitting_meV": 0, "valence_spin_splitting_coefficient_α_eV_Å": 0, "conduction_spin_splitting_meV": 0, "conduction_spin_splitting_coefficient_α_eV_Å": 0}, "ground_state": {"method": "r²SCAN", "program": "dft", "energy_above_hull_meV_per_atom": 41, "magnetic_order": "none"}, "notes_on_the_results": {"notes": ["Without the coupling, neither edge is a threefold level that lies clear of the other bands, so no split-off energy is given."]}, "run_times": {"this_property": ["r²SCAN+SOC single point with band energies (24 atoms, 32 k-points, with a search for the band edges over many further k-points): 13 s on 16 vCPUs (AMD EPYC)."]}}